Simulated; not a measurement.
{"formula": "CH7ClCuN2O6", "space_group": "Pnma", "property": "effective masses", "method": {"name": "r²SCAN+rVV10 without spin–orbit coupling or phonons, as the bare bands' conductivity masses, averaged over each edge's carriers at 300 K", "program": "The DFT code and BoltzTraP2 26.3.1"}, "notes": ["A carrier's mass is the harmonic mean over directions.", "The distance to the next band is the least at one k-point, among the states within 0.1 eV of the edge.", "The moments are held in their order, which a real crystal may have lost at 300 K. Another order, even of nearly the same energy, can halve or double a heavy mass.", "Values are capped at 50 mₑ. A heavier mass is only rough, and the interpolation's noise can make it far too light.", "Coordinates of k are in the reciprocal axes of the conventional cell.", "The remaining notes are on the crystal's structure and ground state.", "Without a U, the gap in r²SCAN+rVV10 of a compound with moments on an open d shell can be several times too narrow.", "r²SCAN+rVV10 can choose the wrong magnetic order, or give one to a crystal that really has none."], "caution": "Some of these results are doubtful; see the notes after them.", "structure": {"cell": {"a": 7.299, "b": 7.691, "c": 12.208}, "sites": [["Cu", "4c", 0.179, 0.25, 0.1386], ["C", "4c", 0.3188, 0.25, 0.3533], ["O", "4c", 0.3726, 0.25, 0.2549], ["O", "4c", 0.4258, 0.25, 0.0004], ["O", "4c", 0.4288, 0.25, 0.433], ["O", "4c", 0.4916, 0.25, 0.8104], ["O", "8d", 0.2339, 0.0962, 0.8774], ["N", "8d", 0.1814, 0.5055, 0.1305], ["H", "4c", 0.1717, 0.25, 0.3715], ["H", "8d", 0.0795, 0.5597, 0.1761], ["H", "8d", 0.162, 0.548, 0.0522], ["H", "8d", 0.1988, 0.0573, 0.6578], ["Cl", "4c", 0.3447, 0.25, 0.8916]], "relaxed_in": "r²SCAN+rVV10", "starting_structure": "a measured one from the Crystallography Open Database"}, "values": {"electron_mass_mₑ": 11, "electron_masses_by_direction_mₑ": {"along b": 4.0, "along a": 37, "along c": "over 50"}, "electron_density_of_states_mass_mₑ": 13, "effective_density_of_conduction_states_at_300_K_per_cm3": 1.1e+21, "conduction_bottom_at": "zone-boundary point k = (0.5, 0, 0.5)", "distance_to_the_next_conduction_band_of_its_spin_eV": 0.0, "hole_mass_mₑ": 9.4, "hole_masses_by_direction_mₑ": {"along b": 3.8, "along a": 19, "along c": "over 50"}, "hole_density_of_states_mass_mₑ": 10, "effective_density_of_valence_states_at_300_K_per_cm3": 8.1e+20, "valence_top_at": "zone-boundary point k = (0, 0.5, 0.5)", "distance_to_the_next_valence_band_of_its_spin_eV": 0.0}, "ground_state": {"method": "r²SCAN+rVV10", "program": "dft", "energy_above_hull_meV_per_atom": 464, "magnetic_order": "antiferromagnetic"}, "notes_on_the_results": {"notes": ["Electrons, whose edge lies at the zone-boundary point k = (0.5, 0, 0.5): 3.95 mₑ along b, 36.9 along a and 2100 along c, with a harmonic mean of 10.7. Their density-of-states mass, with all bands and valleys, is 12.5 mₑ. Two bands of one spin meet at the edge, to within 5 meV.", "Holes, whose edge lies at the zone-boundary point k = (0, 0.5, 0.5): 3.77 mₑ along b, 18.7 along a and 3000 along c, with a harmonic mean of 9.41. Their density-of-states mass, with all bands and valleys, is 10.1 mₑ. At the edge's own wavevector, the next band of its spin lies 0.01 eV lower. Among the states within 0.1 eV of the edge, that vertical distance falls to zero.", "The gap of these bands, 1.82 eV, is well under HSE06's, 4.13, but HSE06 can overstate the gaps of such compounds, so either may be the nearer."], "on_the_method": {"known_error": "We have no test on magnets or on bands as narrow as its electrons' and holes', whose masses depend strongly on the functional, and whose real carriers often hop as small polarons."}}, "run_times": {"this_property": ["r²SCAN+rVV10 single point with band energies, 4 runs (72 atoms, 75 k-points, spin-polarised): from 71 s (bands at 24 k-points) to 8.1 min (bands at 320 k-points) on 16 vCPUs (AMD EPYC), summing to 20 min.", "BoltzTraP2, band interpolation and Boltzmann transport (72 atoms, 10 bands, 96 irreducible k-points): 4 s on 4 vCPUs (AMD EPYC).", "Together these used 5.3 vCPU-hours."]}}